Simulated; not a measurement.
{"title": "A matched pair for the selective deposition of HfO₂: HfCp(OMe)₃, with BuSH as the inhibitor, on Cu(111) and on SiO₂", "precursor": "HfCp(OMe)₃ [(cyclopentadienyl)trimethoxohafnium]", "inhibitor": "BuSH [butanethiol]", "co-reactant": "H₂O [water]", "series": ["Selective deposition: each precursor, after BuSH [butanethiol], on two surfaces. The first is bare Cu(111), and the second is amorphous SiO₂ with 4.1 OH per nm²", "Selective deposition: HfCp(OMe)₃ [(cyclopentadienyl)trimethoxohafnium], after each inhibitor, on two surfaces. The first is bare Cu(111), and the second is amorphous SiO₂ with 4.1 OH per nm²"], "method": "Plane-wave PAW DFT, on periodic slabs. Learned potentials quenched any glass and proposed the poses and paths, and r²SCAN+rVV10 refined the lowest, so it gives the structures, bond lengths and charges. The other functionals' energies are single points on those structures, with hybrids only where the slab has a gap. A lower pose or path may exist, and only a few sorts of first reaction were searched. On a layer those were up to three sorts at what is left of the surface, and one attack on the inhibitor.", "known_errors": "Such calculations failed our test of whether they predict a measured selectivity. A kinetic rule, which we fixed beforehand, turned their energies into a call of growth on one surface, on the other, or with no selectivity. It was right for 22 of 50 published cases (44%), where always saying “no selectivity” is right for 25. Of the 25 selective cases it got 6 and had 3 backwards, and it called 9 of the other 25 selective. Where all the functionals agreed it was right for 19 of 38. On 24 further cases it got 11, as does that same guess. This tests the slabs, the energies and that rule together, and says nothing of any one energy's accuracy. The simpler comparisons of rates that are given here weren't tested themselves, and neither they nor the methods' agreement should be read as a forecast of whether or where a film grows. Each surface is one small, ideal patch, which is taken to stay as it is. A rate is that of the most reactive site that was found, however scarce, so a face with few such sites can seem as reactive as one with many. Steps, grain boundaries, dirt, later reactions, the precursor's decomposition in the gas and the growth of nuclei are left out, so a ratio of first steps' rates isn't a film's selectivity. This method's transition states missed our check against measurements: r²SCAN+rVV10 put 18 of 19, mostly of small molecules on silicon and metals, lower against the gas than experiments do, and was off by 0.38 eV on average (76% of their mean size, or 3.7 decades in a rate at 250 °C), and rev-vdW-DF2 by 0.30 eV (59%). A second check judged r²SCAN+rVV10's mean errors by pass marks that we fixed beforehand. Its measurements are mostly of small molecules, and its desorptions mostly of weakly bound ones, near 200 K. The 55 free-energy barriers to desorption from metals were 22% off, mostly too high, which passes, but is no better than guessing one value for all (rev-vdW-DF2 was 30% off, mostly too low, and misses). Without Au and Ag r²SCAN+rVV10's error is 32%, which would miss. The 31 on bare oxides and graphite were 18% off, which passes (rev-vdW-DF2 was 29% off, and misses). The 20 prefactors of desorption were 1.5 decades off, mostly too high, which only just passes, but is no better than guessing one value for all. The 16 free-energy barriers to a first reaction on metals were 26% off, mostly too low, which misses (rev-vdW-DF2 was 26% off, mostly too low, and misses). The 14 free-energy barriers to a layer's decomposition on metals were 51% off, mostly too high, which misses, and is no better than guessing one value for all (rev-vdW-DF2 was 50% off, and misses). The worst was four times too high, in a perfect layer that left its fragments no free site, and 3 more layers gave no value. The 10 chances that a precursor reacts at a collision were 4.2 decades off, too high in 8, which misses, and is no better than guessing one value for all (rev-vdW-DF2 was 4.0 decades off, too high in 8, and misses). About half of those references are our estimates from the dose that saturates a face, whereas the calculation is for its best site. The 12 chances that H₂ or CH₄ reacts at a collision with a metal were 1.6 decades off, too high in 12, which passes (rev-vdW-DF2 was 1.0 decades off, too high in 10, and passes). The 43 full layers' densities were 27% off, which misses. On metals the outcome was right for 42 of 43 molecules that react on heating, and 18 of 27 that leave whole, which misses. Another 5 of its slowest cases hadn't ended. No rate was checked for a precursor of Mo, Ru or Hf, on a native oxide, or for any precursor on a layer. The SiO₂ slab isn't in its lowest form. The values here count from the slab as it was prepared, unless they say otherwise.", "definitions": "Energies are electronic ones, in eV, with no zero-point term. A binding energy, a top and a reaction energy count from the surface and the molecule apart, and are negative where they lie lower. A reaction's top is its highest saddle, or what stands in for one, and its products may lie higher still. Its barrier is that top above the whole molecule's bound state, as it's given. No barrier was searched between that state and the gas or a path's start, so the desorption barrier is taken as the binding's size. A reaction's values are those of the site where its path was followed, and its product may lie lower at another. A table of the fastest reaction's rates takes each method's own fastest at each temperature. But on a layer each reaction's way in from the gas was followed too, and gives the top where it's the harder step. A layer's loss counts from the intact layer, with any co-reactant apart. It's that of one of the better-held molecules, so a weaker one may go sooner, and the last ones later. A method that has no value for it is given r²SCAN+rVV10's in the fates. Those and the uptakes are a freshly dosed layer's, before any co-reactant. A star marks what is bound to the surface, and ·H a molecule or ligand that has taken up a hydrogen.", "rates": {"about": "Rates are by transition-state theory, from each named method's energies on r²SCAN+rVV10's structures, with a value for each temperature. The spread is the range of the methods' logarithms. rev-vdW-DF2 and optB88-vdW are close kin, so their agreement shows little. Gases are ideal, with their translation, rigid rotation, symmetry number and spin. Calculated vibrations are r²SCAN+rVV10's harmonic ones, of the whole molecule and of the surface's light atoms that it engages. A small imaginary one counts as real, and any under 50 cm⁻¹ is raised to that. Estimated vibrations come from a rule of ours, which turns a gas's rigid motions into soft vibrations and is fitted to calculated ones, so their prefactors are only typical ones. On 919 calculated states, most of them outside that fit, it misses the free energy's thermal part by 12% on average (about 13-fold in a rate at 280 °C), and by far more with bulky ligands, so it's shifted to match a like calculated state where there is one. For a bulky precursor that is bonded or reacting on an insulator's layer, that shift instead comes from fits of ours to how tightly its structure is held, made on about 4,000 calculated states. With each face left out in turn, they miss those states' thermal part by 5% on average (about threefold in a rate at 250 °C). They're less sure in the most crowded states, and at a top that is no saddle. On a conductor's layer the same fits are used, and are less sure, since they were made on insulators. They're corrected there by half of their mean miss on the clean face, for that precursor or else for others. Every site is taken to cover 0.2 nm², to match the calculated one, to ignore its neighbours and to trap each molecule that strikes it while it's empty. Desorption follows from that by detailed balance. “At once” marks a constant over kT/h, about 10¹³ s⁻¹, where this theory fails and no spread is given. A reaction's rate is how fast an unreacted site is converted for good, if that were its only reaction. A product can fall back until its by-product leaves, or until a further step uses it up, which is assumed to take a second. Only the time that a site spends unreacted is counted, so a rate can exceed that step's. A layer's group that leaves as a molecule counts as lost only once it's in the gas. An H atom that splits off an arriving molecule on a metal is assumed not to return. The rate includes the wait for a molecule, so it can't exceed the collisions, and methods that all reach that limit may still differ on the barrier. Tunnelling, other conformers and a weakly bound molecule's free gliding are left out, so the spread isn't the whole error. These are single steps on an ideal face, and not rates of growth.", "celsius": [150, 250, 350], "pressures_Pa": {"precursor": 10, "inhibitor": 100, "co-reactant": 100}}, "surfaces": {"Cu(111)": {"is": "bare Cu(111)", "work_function_eV": {"r²SCAN+rVV10": 4.93}}, "SiO₂": {"is": "amorphous SiO₂ with 4.1 OH per nm²", "note": "This is one patch of 1.5 nm² of one glass, whose sites differ from each other and from other patches'. It has strained small rings, and hollows about 5 Å deep.", "slab's_band_edges_from_the_vacuum_eV": {"r²SCAN+rVV10": {"highest_filled": -8.15, "lowest_empty": -1.93}, "HSE06-D3(BJ)": {"highest_filled": -9.09, "lowest_empty": -1.75}}}}, "precursor_on_the_clean_surfaces": {"Cu(111)": {"cell": "0.88 nm², 64 atoms before the gas, 4×4 k-points and 540 eV", "whole_molecule": {"held_by": "2 bonds between its Hf and the face's Cu and 2 bonds between its O and the face's Cu", "shortest_distances_Å": {"its Hf to the face's Cu": 2.89, "its O to the face's Cu": 2.01}, "its_most_stretched_bond": "Hf–O, by 8%", "bader_charge_of_the_bound_molecule_e": -0.11, "binding_energy_eV": {"r²SCAN+rVV10": -1.34, "rev-vdW-DF2": -0.82, "optB88-vdW": -1.05, "spread": "0.52 eV (39%)"}, "vibrations": "calculated", "desorption": {"log10_prefactor_per_second_at_250_C": 20.2, "log10_rate_constant_per_second": {"r²SCAN+rVV10": [5.1, 8.0, 10.0], "rev-vdW-DF2": [11.3, 13.0, "at once"], "optB88-vdW": [8.6, 10.8, 12.3], "spread": [6.2, 5.0, null]}}}, "fastest_reaction_by_r²SCAN+rVV10_at_250_C": {"equation": "HfCp(OMe)₃ → Hf(OMe)₃* + C₅H₅*", "doubts": ["Some of these results are doubtful; see the notes after them."], "sort": "scission of its Hf–C₅H₅ bond", "lengths_at_its_top_Å": {"Hf–C, parting": 3.68}, "bader_charge_of_the_gas's_atoms_at_its_end_e": 0.06, "reaction_energy_eV": {"r²SCAN+rVV10": -1.65, "rev-vdW-DF2": -1.14, "optB88-vdW": -1.29, "spread": "0.51 eV (31%)"}, "vibrations": "calculated", "log10_prefactor_per_second_at_250_C": 12.6, "notes_on_the_results": {"doubts": ["On its path the molecule comes near its periodic image, so the values include that contact."]}}, "other_reactions": [{"equation": "HfCp(OMe)₃ → Hf(C₅H₅)(OMe)₂* + OMe*", "doubts": ["Some of these results are doubtful; see the notes after them."], "r²SCAN+rVV10": {"reaction_energy_eV": -1.08}, "notes_on_the_results": {"doubts": ["At 250 °C its product mostly falls back.", "On its path the molecule comes near its periodic image, so the values include that contact.", "Its reaction energy is that of a lower form of the product, to which no way was calculated."]}}, {"equation": "HfCp(OMe)₃ → C₈H₁₃HfO₃* + H*, by C–H scission", "doubts": ["Some of these results are doubtful; see the notes after them."], "r²SCAN+rVV10": {"reaction_energy_eV": -1.22}, "notes_on_the_results": {"doubts": ["On its path the molecule comes near its periodic image, so the values include that contact.", "Its reaction energy is that of a lower form of the product, to which no way was calculated."]}}]}, "SiO₂": {"cell": "1.45 nm², 101 atoms before the gas, 1×1 k-points and 540 eV", "whole_molecule": {"held_by": "2 hydrogen bonds between its O and the face's H", "shortest_distances_Å": {"its O to the face's H": 1.59}, "its_most_stretched_bond": "Hf–O, by 3%", "bader_charge_of_the_bound_molecule_e": 0.09, "binding_energy_eV": {"r²SCAN+rVV10": -1.45, "rev-vdW-DF2": -1.36, "optB88-vdW": -1.67, "HSE06-D3(BJ)": -1.58, "ωB97M-V": -1.44, "spread": "0.31 eV (21%)"}, "vibrations": "calculated", "desorption": {"log10_prefactor_per_second_at_250_C": 22.1, "log10_rate_constant_per_second": {"r²SCAN+rVV10": [6.0, 9.1, 11.1], "rev-vdW-DF2": [7.1, 10.0, 11.9], "optB88-vdW": [3.4, 7.0, 9.4], "HSE06-D3(BJ)": [4.4, 7.8, 10.1], "ωB97M-V": [6.1, 9.2, 11.2], "spread": [3.7, 3.0, 2.5]}}}, "fastest_reaction_by_r²SCAN+rVV10_at_250_C": {"equation": "O–H* + HfCp(OMe)₃ → O–Hf(C₅H₅)(OMe)₂* + MeOH", "sort": "exchange of its OMe with the face's O–H", "lengths_at_its_top_Å": {"O–H, parting": 1.1, "H–O, forming": 1.33, "Hf–O, forming": 2.29}, "reaction_energy_with_the_by_product_in_the_gas_eV": {"r²SCAN+rVV10": -1.13, "rev-vdW-DF2": -1.07, "optB88-vdW": -1.27, "HSE06-D3(BJ)": -1.31, "ωB97M-V": -1.18, "spread": "0.24 eV (21%)"}, "desorption_barrier_of_the_by_product_eV": {"r²SCAN+rVV10": 0.64, "rev-vdW-DF2": 0.51, "optB88-vdW": 0.62, "HSE06-D3(BJ)": 0.51, "ωB97M-V": 0.64, "spread": "0.13 eV (20%)"}, "vibrations": "calculated", "log10_prefactor_per_second_at_250_C": 12.6}, "other_reactions": [{"equation": "O–H* + HfCp(OMe)₃ → O–Hf(OMe)₃* + CpH", "r²SCAN+rVV10": {"reaction_energy_with_the_by_product_in_the_gas_eV": -0.88}}]}}, "inhibitor_on_the_clean_surfaces": {"Cu(111)": {"cell": "0.88 nm², 64 atoms before the gas, 4×4 k-points and 510 eV", "whole_molecule": {"held_by": "1 bond between its S and the face's Cu", "shortest_distances_Å": {"its S to the face's Cu": 2.34}, "bader_charge_of_the_bound_molecule_e": 0.05, "binding_energy_eV": {"r²SCAN+rVV10": -1.14, "rev-vdW-DF2": -0.9, "optB88-vdW": -1.0, "spread": "0.24 eV (21%)"}, "vibrations": "calculated", "desorption": {"log10_prefactor_per_second_at_250_C": 17.3, "log10_rate_constant_per_second": {"r²SCAN+rVV10": [4.6, 7.0, 8.7], "rev-vdW-DF2": [7.4, 9.3, 10.6], "optB88-vdW": [6.3, 8.4, 9.9], "spread": [2.8, 2.3, 1.9]}}}, "fastest_reaction_by_r²SCAN+rVV10_at_250_C": {"equation": "BuSH → SBu* + H*, by S–H scission", "doubts": ["Some of these results are doubtful; see the notes after them."], "sort": "scission of its S–H bond", "lengths_at_its_top_Å": {"S–H, parting": 1.67}, "bader_charge_of_the_gas's_atoms_at_its_end_e": -0.68, "vibrations": "calculated", "log10_prefactor_per_second_at_250_C": 13.1, "notes_on_the_results": {"doubts": ["Its reaction energy is that of a lower form of the product, to which no way was calculated."]}}, "other_reactions": [{"equation": "BuSH → SH* + C₄H₉*", "doubts": ["Some of these results are doubtful; see the notes after them."], "notes_on_the_results": {"doubts": ["At 250 °C its product mostly falls back.", "Its reaction energy is that of a lower form of the product, to which no way was calculated."]}}]}, "SiO₂": {"cell": "1.45 nm², 101 atoms before the gas, 1×1 k-points and 540 eV", "whole_molecule": {"held_by": "2 hydrogen bonds between its S and the face's H", "shortest_distances_Å": {"its S to the face's H": 2.17}, "bader_charge_of_the_bound_molecule_e": 0.09, "binding_energy_eV": {"r²SCAN+rVV10": -0.94, "rev-vdW-DF2": -0.9, "optB88-vdW": -1.14, "HSE06-D3(BJ)": -1.03, "ωB97M-V": -0.94, "spread": "0.24 eV (26%)"}, "vibrations": "calculated", "desorption": {"log10_prefactor_per_second_at_250_C": 17.4, "log10_rate_constant_per_second": {"r²SCAN+rVV10": [7.6, 9.5, 10.8], "rev-vdW-DF2": [8.1, 9.9, 11.1], "optB88-vdW": [5.2, 7.5, 9.1], "HSE06-D3(BJ)": [6.5, 8.6, 10.0], "ωB97M-V": [7.6, 9.5, 10.8], "spread": [2.9, 2.4, 2.0]}}}, "fastest_reaction_by_r²SCAN+rVV10_at_250_C": {"equation": "OH* + BuSH → SBu* + H₂O", "sort": "condensation of its S–H with the face's O–H group", "lengths_at_its_top_Å": {"S–H, parting": 1.68, "Si–O, parting": 1.74, "H–O, forming": 1.16, "Si–S, forming": 2.47}, "desorption_barrier_of_the_by_product_eV": {"r²SCAN+rVV10": 0.2, "rev-vdW-DF2": 0.06, "optB88-vdW": 0.13, "HSE06-D3(BJ)": 0.06, "ωB97M-V": 0.17, "spread": "0.14 eV (70%)"}, "vibrations": "calculated", "log10_prefactor_per_second_at_250_C": 11.9}, "other_reactions": [{"equation": "BuSH → SBu* + H*, by S–H scission, opening one of the face's Si–O bonds", "notes_on_the_results": {"doubts": ["At 250 °C its product mostly falls back.", "A path with a saddle 0.12 eV lower was passed over, for its poorer product or its other stages."]}}]}}, "inhibitor_layers": {"Cu(111)": {"form": "a layer of C₄H₉S from BuSH, held by S–Cu bonds (BuSH → C₄H₉S* + ½ H₂)", "molecules_in_the_cell": 9, "molecules_per_nm2": 6.1, "height_Å": 7.9, "bonds_to_the_face": {"S–Cu": {"for_each_molecule": 3.0, "mean_Å": 2.31}}, "share_of_the_face_hidden_from_above": 0.97, "widest_opening_from_above_Å": 0.4, "widest_opening_with_one_missing_Å": 2.2, "energy_of_adding_the_first_eV": {"r²SCAN+rVV10": -1.59, "rev-vdW-DF2": -1.2, "optB88-vdW": -1.23, "spread": "0.39 eV (25%)"}, "loss_by_heat": {"equation": "C₄H₉S* → C₄H₉* + S*", "doubts": ["Some of these results are doubtful; see the notes after them."], "reaction_energy_eV": {"r²SCAN+rVV10": 1.39, "rev-vdW-DF2": 1.29, "optB88-vdW": 1.25, "spread": "0.14 eV (10%)"}, "vibrations": "calculated and estimated", "log10_rate_of_crossing_its_top_per_molecule_per_second": {"r²SCAN+rVV10": [-5.1, -1.6, 0.7], "rev-vdW-DF2": [-3.7, -0.5, 1.7], "optB88-vdW": [-3.4, -0.3, 1.9], "spread": [1.7, 1.3, 1.2]}, "notes_on_the_results": {"doubts": ["By r²SCAN+rVV10 at 250 °C its product mostly falls back, so its rate of crossing is an upper limit on its decomposing by this path.", "In C₄H₉S* → C₄H₉* + S* nothing was followed to the gas. Its products lie where the path ended, which may be far above their lowest places. So the molecule may decompose nearly as fast as it crosses that top."]}}, "loss_by_H₂O": {"equation": "C₄H₉S* + H₂O → BuSH + OH*", "doubts": ["Some of these results are doubtful; see the notes after them."], "reaction_energy_with_the_by_product_in_the_gas_eV": {"r²SCAN+rVV10": 1.75, "rev-vdW-DF2": 1.65, "optB88-vdW": 1.76, "spread": "0.11 eV (6%)"}, "the_same_with_the_product_settled_to_a_lower_form_which_the_rates_do_not_use_eV": {"r²SCAN+rVV10": 1.51, "rev-vdW-DF2": 1.42, "optB88-vdW": 1.52, "spread": "0.10 eV (7%)"}, "vibrations": "calculated", "notes_on_the_results": {"doubts": ["A stretch of its way has no located saddle, and a higher one may lie there.", "This is of H₂O's binding. No bound state of the whole molecule was found."]}}}, "SiO₂": {"form": "a layer of C₄H₉S from BuSH, held by S–Si bonds, in place of some of the face's OH (BuSH + OH* → C₄H₉S* + H₂O)", "molecules_in_the_cell": 5, "molecules_per_nm2": 3.4, "height_Å": 3.5, "bonds_to_the_face": {"S–Si": {"for_each_molecule": 1.0, "mean_Å": 2.11}}, "share_of_the_face_hidden_from_above": 0.94, "widest_opening_from_above_Å": 1.6, "widest_opening_with_one_missing_Å": 2.4, "face's_protons_left_in_the_cell": {"O–H": 1}, "energy_of_adding_the_first_eV": {"r²SCAN+rVV10": 0.24, "rev-vdW-DF2": 0.19, "optB88-vdW": 0.06, "HSE06-D3(BJ)": 0.06, "ωB97M-V": 0.2, "spread": "0.18 eV (75%)"}, "notes_on_the_results": {"doubts": ["By r²SCAN+rVV10 this form wouldn't be taken up in 100 s at 100 Pa and then stay for a second, between 100 and 300 °C, so the layer may not form.", "At 200 °C, with the inhibitor at 100 Pa and what it gives off at 0.1 Pa, this layer's free energy is about 1.7 eV a cell above that of the clean face, by r²SCAN+rVV10 and a lone molecule's thermal terms. So it would fill only with more of the inhibitor, or less of that gas."]}}}, "precursor_on_a_full_layer": {"Cu(111)": {"note": "These take the layer as given, though r²SCAN+rVV10 doesn't show it to stay at 350 °C.", "cell": "1.48 nm², with 234 atoms in the slab and its layer, 2×2 k-points and a cutoff of 540 eV", "not_searched": ["The clean face's reaction HfCp(OMe)₃ → C₈H₁₃HfO₃* + H*, by C–H scission wasn't searched here."], "whole_molecule": {"held_by": "no bond or hydrogen bond, going by distances", "shortest_distances_Å": {"its H to an inhibitor's H": 2.31}, "height_of_its_Hf_above_the_undisturbed_layer's_highest_heavy_atom_Å": 3.9, "bader_charge_of_the_bound_molecule_e": 0.0, "binding_energy_eV": {"r²SCAN+rVV10": -0.42, "rev-vdW-DF2": -0.39, "optB88-vdW": -0.62, "spread": "0.23 eV (55%)"}, "vibrations": "estimated", "desorption": {"log10_rate_constant_per_second": {"r²SCAN+rVV10": ["at once", "at once", "at once"], "rev-vdW-DF2": ["at once", "at once", "at once"], "optB88-vdW": [12.3, "at once", "at once"]}}}}, "SiO₂": "It wasn't calculated, since this layer isn't shown to stay at any of these temperatures, by any of the methods."}, "precursor_on_a_layer_with_one_molecule_missing": {"Cu(111)": {"note": "These take the layer as given, though r²SCAN+rVV10 doesn't show it to stay at 350 °C.", "cell": "1.48 nm², with 220 atoms in the slab and its layer, 2×2 k-points and a cutoff of 540 eV", "not_searched": ["The clean face's reaction HfCp(OMe)₃ → C₈H₁₃HfO₃* + H*, by C–H scission wasn't searched here.", "The products of scission of its Hf–C₅H₅ bond didn't keep their bonds as DFT relaxed them."], "whole_molecule": {"held_by": "no bond or hydrogen bond, going by distances", "shortest_distances_Å": {"its Hf to an inhibitor's H": 2.99}, "height_of_its_Hf_above_the_undisturbed_layer's_highest_heavy_atom_Å": 1.2, "bader_charge_of_the_bound_molecule_e": -0.01, "binding_energy_eV": {"r²SCAN+rVV10": -0.83, "rev-vdW-DF2": -0.67, "optB88-vdW": -1.05, "spread": "0.38 eV (46%)"}, "vibrations": "estimated", "desorption": {"log10_prefactor_per_second_at_250_C": 18.3, "log10_rate_constant_per_second": {"r²SCAN+rVV10": [9.8, 11.4, 12.5], "rev-vdW-DF2": [11.7, 13.0, "at once"], "optB88-vdW": [7.1, 9.3, 10.7], "spread": [4.6, 3.7, null]}}}, "fastest_reaction_by_r²SCAN+rVV10_at_250_C": {"equation": "HfCp(OMe)₃ → Hf(C₅H₅)(OMe)₂* + OMe*", "doubts": ["Some of these results are doubtful; see the notes after them."], "sort": "scission of its Hf–OMe bond", "lengths_at_its_top_Å": {"Hf–O, parting": 2.8}, "vibrations": "estimated", "log10_prefactor_per_second_at_250_C": 6.2, "notes_on_the_results": {"doubts": ["By r²SCAN+rVV10 at 250 °C its product mostly falls back, so its rate rests on the assumed further step, and would be higher if that is quicker, as when its parts move apart on the metal or one of them desorbs.", "Its product is a neutral HfC₁₁H₂₀SO₂ with no bond to the face or the layer, which could desorb. That wasn't calculated, so its rate isn't that of anything's staying, and leaves out any escape before that product falls back.", "The search moved inhibitors by up to 1.6 Å across the face, and the energies include that. No barrier to those moves was calculated, so the layer may block more than this shows.", "Other bonds changed too, or an inhibitor was pushed up, and the energies include that."]}}}, "SiO₂": "It wasn't calculated, since this layer isn't shown to stay at any of these temperatures, by any of the methods."}, "comparison": {"about": "These are calculated steps on ideal slabs, and no forecast of whether or where a film grows, even where the methods agree. A rule that we built on such steps called 22 of 50 published cases of selective deposition rightly (44%), where always saying “no selectivity” gets 25. What follows comes from the same states as the rates above. The precursor's uptake is how often an empty site gains it for at least a second. Where the bound molecule stays that long, every collision is assumed to count, less any that a calculated saddle before that state turns back. Otherwise it's the collisions times the chance of its likeliest reaction that leaves its central atom there. It has a range where a product can fall back or carry that atom off, or where the whole molecule, if it ignored its neighbours, would fill most sites but leaves within a second, as the further step that uses that state up takes a second or no time. Where r²SCAN+rVV10 has a by-product leave within that second, its calculated exit is the further step, and gives no range. By our own criterion the inhibitor stays where a lone molecule takes the layer's form within 100 s at 100 Pa, and then can't return to the gas within a second. A form that loses an H to a metal, or an acidic one to a bare metallic nitride's N or a metal's adsorbed O (whose hop to the metal is assumed), stays instead unless it's over 0.2 eV uphill in free energy, with that H adsorbed or gone as H₂ at 0.1 Pa, and always where we lack the H's energy. The layer is then taken to be complete, unless heat removes one of its molecules, or takes one over the top of a scission on a metal (other than a β hydrogen's), within a second, which may only thin it, and the precursor then has no rate. Nor has it where a form that wouldn't last crosses such a top, or loses one of two fragments other than H, sooner than it returns to the gas. Otherwise, where no form stays the surface is taken to be clean, though a few molecules may still break there, and where only another form does, whose layer wasn't calculated, the precursor has no rate. A layer is full by our own cut-off on what a further molecule gains, and a missing molecule's site is as it was before the inhibitor came. Further bonds, cross-links and reactions of a molecule's leftover ligands are left out, and only a few sorts of loss were searched. A form that has given off a by-product is assumed not to return, though on a hydroxylated oxide it might, by taking a neighbouring OH's proton.", "the_inhibitor's_fate": {"Cu(111)": {"r²SCAN+rVV10": ["stays", "stays", "may decompose"], "rev-vdW-DF2": ["stays", "stays", "may decompose"], "optB88-vdW": ["stays", "stays", "thins or decomposes"]}, "SiO₂": {"r²SCAN+rVV10": ["reacts too slowly to stay", "reacts too slowly to stay", "reacts too slowly to stay"], "rev-vdW-DF2": ["reacts too slowly to stay", "reacts too slowly to stay", "reacts too slowly to stay"], "optB88-vdW": ["reacts too slowly to stay", "reacts too slowly to stay", "reacts too slowly to stay"], "HSE06-D3(BJ)": ["reacts too slowly to stay", "reacts too slowly to stay", "reacts too slowly to stay"], "ωB97M-V": ["reacts too slowly to stay", "reacts too slowly to stay", "reacts too slowly to stay"]}}, "log10_of_the_precursor's_uptake_on_Cu(111)_over_that_on_SiO₂": {"without the inhibitor": {"r²SCAN+rVV10": [-1.2, "-2.5 to -1.3", "-3.9 to -1.8"], "rev-vdW-DF2": [-7.6, -7.4, "-7.0 to -5.5"], "optB88-vdW": ["-5.4 to -4.4", -6.0, "-7.3 to -5.4"], "spread": [6.4, 6.1, 3.7]}}, "at_250_C": {"the inhibitor": "By r²SCAN+rVV10, on Cu(111) the inhibitor stays, and on SiO₂ it reacts too slowly to stay. On Cu(111) heat breaks up a better-held molecule of the layer in very roughly 10^2 s (C₄H₉S* → C₄H₉* + S*, +1.4 eV), though its fragments lie so high, where its path ended, that they would nearly always rejoin. What that leaves can differ from the calculated gap.", "without the inhibitor": "By r²SCAN+rVV10, on Cu(111) the precursor is taken up by reacting (HfCp(OMe)₃ → Hf(OMe)₃* + C₅H₅*), at about 10^2 s⁻¹, or at about 10^3 s⁻¹ if the product of another path (HfCp(OMe)₃ → Hf(C₅H₅)(OMe)₂* + OMe*), which can fall back, is used up at once. On SiO₂ the precursor is taken up by reacting (O–H* + HfCp(OMe)₃ → O–Hf(C₅H₅)(OMe)₂* + MeOH), at about 10^4 s⁻¹. Its calculated uptake is at least tenfold faster on SiO₂ by all 3 methods. It's over 1 s⁻¹ on both by r²SCAN+rVV10."}}, "run_times": {"about": "Measured hours of all the calculations that this pair draws on, most of which other records share. A card is a GPU.", "programs": ["dft", "dft", "PET-MAD-S 1.6.0", "dft-python", "simple-dftd3 1.7"], "r²SCAN+rVV10": {"core_hours": 2588.24, "card_hours": 0.21}, "rev-vdW-DF2": {"core_hours": 268.92}, "optB88-vdW": {"core_hours": 284.36}, "HSE06-D3(BJ)": {"core_hours": 0.34, "card_hours": 0.15}, "ωB97M-V": {"core_hours": 1.32, "card_hours": 0.28}, "searches, and other runs": {"core_hours": 1211.37, "card_hours": 0.25}}}